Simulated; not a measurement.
{"formula": "C12H8FeMoN2O4", "space_group": "P2_1/m", "property": "electric field gradients and quadrupole couplings", "method": {"name": "r²SCAN+rVV10", "program": "dft", "known_error": "In our tests on 74 crystals, none a known magnet or with a U, 83 quadrupole couplings lay typically 10% from the measured ones, but small ones can be far off, and in four salts with nearly degenerate d orbitals Fe's Mössbauer splittings were mostly 1.6 to 3 times too large."}, "notes": ["The gradients are for atoms at rest. Vzz is the tensor's principal value of largest size. A coupling is the size of eQVzz/h, for the isotope's tabulated quadrupole moment Q (Stone, IAEA, INDC(NDS)-0833, 2021). A site's number counts its element's sites in the structure's order.", "The gradients are those of the magnetic state, whose order, uneven filling of the orbitals or slight distortion can give a site a gradient or an asymmetry that the structure's symmetry forbids. Where it makes a site's atoms differ, the largest is given. An NQR line leaves out the hyperfine field of that order, which would split it.", "Our tests had no ²H, and no ¹⁴N in a molecule. Where water or a CH₃, NH₃ or NH₄ group turns, a measured coupling is an average, and can be far smaller.", "The remaining notes are on the crystal's structure and ground state.", "Without a U, the gap in r²SCAN+rVV10 of a compound with moments on an open d shell can be several times too narrow.", "r²SCAN+rVV10 can choose the wrong magnetic order, or give one to a crystal that really has none."], "caution": "Some of these results are doubtful; see the notes after them.", "values": {"sites": {"N1": {"Vzz_1e21_V_per_m2": -6.03, "asymmetry": 0.05, "Vzz_axis": "at 57° to its shortest bond (to C)", "isotope": "14N", "quadrupole_coupling_size_MHz": 2.98, "highest_NQR_line_MHz": 2.27}, "N2": {"Vzz_1e21_V_per_m2": -6.62, "asymmetry": 0.02, "Vzz_axis": "at 56° to its shortest bond (to C)", "isotope": "14N", "quadrupole_coupling_size_MHz": 3.27, "highest_NQR_line_MHz": 2.47}, "H1": {"Vzz_1e21_V_per_m2": 2.83, "asymmetry": 0.04, "isotope": "2H", "quadrupole_coupling_size_MHz": 0.196, "highest_NQR_line_MHz": 0.149}, "H2": {"Vzz_1e21_V_per_m2": 2.75, "asymmetry": 0.07, "isotope": "2H", "quadrupole_coupling_size_MHz": 0.19, "highest_NQR_line_MHz": 0.146}, "H3": {"Vzz_1e21_V_per_m2": 2.82, "asymmetry": 0.07, "isotope": "2H", "quadrupole_coupling_size_MHz": 0.195, "highest_NQR_line_MHz": 0.15}, "H4": {"Vzz_1e21_V_per_m2": 2.86, "asymmetry": 0.08, "isotope": "2H", "quadrupole_coupling_size_MHz": 0.198, "highest_NQR_line_MHz": 0.152}, "H5": {"Vzz_1e21_V_per_m2": 2.83, "asymmetry": 0.07, "isotope": "2H", "quadrupole_coupling_size_MHz": 0.196, "highest_NQR_line_MHz": 0.15}, "H6": {"Vzz_1e21_V_per_m2": 2.79, "asymmetry": 0.07, "isotope": "2H", "quadrupole_coupling_size_MHz": 0.193, "highest_NQR_line_MHz": 0.148}, "H7": {"Vzz_1e21_V_per_m2": 2.83, "asymmetry": 0.08, "isotope": "2H", "quadrupole_coupling_size_MHz": 0.195, "highest_NQR_line_MHz": 0.15}, "H8": {"Vzz_1e21_V_per_m2": 2.89, "asymmetry": 0.07, "isotope": "2H", "quadrupole_coupling_size_MHz": 0.2, "highest_NQR_line_MHz": 0.153}, "Fe": {"Vzz_1e21_V_per_m2": 13.3, "asymmetry": 0.42}, "Mo": {"Vzz_1e21_V_per_m2": -1.62, "asymmetry": 0.13, "isotope": "95Mo", "quadrupole_coupling_size_MHz": 0.859, "highest_NQR_line_MHz": 0.257}, "C1": {"Vzz_1e21_V_per_m2": -2.05, "asymmetry": 0.77}, "C2": {"Vzz_1e21_V_per_m2": 2.92, "asymmetry": 0.85}, "C3": {"Vzz_1e21_V_per_m2": 3.08, "asymmetry": 0.13}, "C4": {"Vzz_1e21_V_per_m2": 2.89, "asymmetry": 0.77}, "C5": {"Vzz_1e21_V_per_m2": 3.03, "asymmetry": 0.4}, "C6": {"Vzz_1e21_V_per_m2": 2.77, "asymmetry": 0.39}, "C7": {"Vzz_1e21_V_per_m2": 3.53, "asymmetry": 0.12}, "C8": {"Vzz_1e21_V_per_m2": 2.86, "asymmetry": 0.13}, "C9": {"Vzz_1e21_V_per_m2": 2.9, "asymmetry": 0.13}, "C10": {"Vzz_1e21_V_per_m2": 2.76, "asymmetry": 0.11}, "C11": {"Vzz_1e21_V_per_m2": 3.43, "asymmetry": 0.16}, "C12": {"Vzz_1e21_V_per_m2": -2.3, "asymmetry": 0.77}, "O1": {"Vzz_1e21_V_per_m2": -0.6, "asymmetry": 0.19, "isotope": "17O", "quadrupole_coupling_size_MHz": 0.371, "highest_NQR_line_MHz": 0.111}, "O2": {"Vzz_1e21_V_per_m2": 3.71, "asymmetry": 0.46, "isotope": "17O", "quadrupole_coupling_size_MHz": 2.3, "highest_NQR_line_MHz": 0.663}, "O3": {"Vzz_1e21_V_per_m2": 3.94, "asymmetry": 0.4, "isotope": "17O", "quadrupole_coupling_size_MHz": 2.44, "highest_NQR_line_MHz": 0.71}}}, "structure": {"cell": {"a": 8.791, "b": 6.303, "c": 10.484, "beta": 100.61}, "sites": [["N", "2e", 0.0682, 0.25, 0.3885], ["N", "2e", 0.1436, 0.25, 0.1556], ["H", "2e", 0.1225, 0.25, 0.8341], ["H", "2e", 0.1308, 0.25, 0.5874], ["H", "2e", 0.3087, 0.25, 0.0387], ["H", "2e", 0.5566, 0.25, 0.1925], ["H", "2e", 0.6261, 0.25, 0.9759], ["H", "2e", 0.6403, 0.25, 0.4366], ["H", "2e", 0.8356, 0.25, 0.8389], ["H", "2e", 0.8593, 0.25, 0.6262], ["Fe", "2e", 0.2885, 0.25, 0.34], ["Mo", "2e", 0.4975, 0.25, 0.6831], ["C", "2e", -0.0096, 0.25, 0.1597], ["C", "2e", 0.0332, 0.25, 0.5071], ["C", "2e", 0.0782, 0.25, 0.924], ["C", "2e", 0.1856, 0.25, 0.0402], ["C", "2e", 0.6768, 0.25, 0.1818], ["C", "2e", 0.7158, 0.25, 0.0622], ["C", "2e", 0.7598, 0.25, 0.4231], ["C", "2e", 0.7926, 0.25, 0.2969], ["C", "2e", 0.874, 0.25, 0.0477], ["C", "2e", 0.881, 0.25, 0.5278], ["C", "2e", 0.9222, 0.25, 0.9272], ["C", "2e", 0.9499, 0.25, 0.2847], ["O", "2e", 0.3747, 0.25, 0.7929], ["O", "2e", 0.3854, 0.25, 0.5227], ["O", "4f", 0.3837, 0.5169, 0.2946]], "relaxed_in": "r²SCAN+rVV10", "starting_structure": "a measured one from the Crystallography Open Database"}, "ground_state": {"method": "r²SCAN+rVV10", "program": "dft", "energy_above_hull_meV_per_atom": 173, "magnetic_order": "ferromagnetic", "kind_of_order_is_decided_in_this_method": false}, "notes_on_the_results": {"notes": ["By Löwdin's projections, N1's p orbital along the axis of Vzz holds 1.55 electrons, and the two across it 1.22 each on average; N2's p orbital along the axis of Vzz holds 1.56 electrons, and the two across it 1.20 each on average. These counts move charge from anions to cations, so they compare only between sites with like neighbours, and to about 0.03 electron. In our tests such counts followed large changes of a gradient, but not always those of about 10%.", "Where the asymmetry is near 1, Vzz's sign and axis say little.", "The remaining notes are on the crystal's structure and ground state.", "The crystal's relaxation moved far from the starting structure.", "Its volume ends 6% smaller than in the measured structure from which it began. The calculation leaves out thermal and zero-point expansion.", "The magnetic order is undecided, since the lowest states are too close to rank with confidence."]}, "run_times": {"this_property": ["r²SCAN+rVV10 single point with electric field gradients (56 atoms, 72 k-points, spin-polarised): 72 s on 16 vCPUs (AMD EPYC).", "r²SCAN+rVV10 single point (56 atoms, 72 k-points, spin-polarised): 90 s on 16 vCPUs (AMD EPYC).", "Together these used 43 vCPU-minutes."]}}